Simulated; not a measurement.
{"formula": "AgCuMgF6", "space_group": "C2/c", "property": "orbital make-up of the electronic states", "method": {"name": "r²SCAN+U (U = 3 eV on Cu), with Löwdin's projections of the states", "program": "our DFT code", "known_error": "In our tests on eleven compounds of Cr to Ni, VASP's U, which acts on other orbitals than our DFT code's, gave the d states 1 to 9 points more of the valence edge, in one made the lowest empty state another band's, and moved the d states' centre up by up to 0.4 eV and the anion's p down by up to 0.6 in the five where those were compared, while another choice of orbitals often changes a share by 10 to 60% of itself."}, "notes": ["Our DFT code projects the states on free atoms' orbitals, made orthogonal by Löwdin's method, and our own script averages over energy, so counts and shares are approximate.", "A shell's centre is the mean energy of the middle 80% of its filled states, over all its element's atoms, and its marks are the means around their 10% and 90% points. Its count includes its share of the bonds, so a formally empty shell has one too.", "What a shell has below the lowest energy that is counted, as in the 2s bands of N, O and F, is left out, so its count can be short.", "Energies are from the valence-band top, and states are counted down to −12 eV. A shell may have gaps between its marks, so its centre is a mean and needn't be a level. Weight in a distant band can pull a mark far out, and the centre too.", "The U lowers the filled states of the shell that it acts on and raises the empty ones, so these figures depend on its size.", "The shares of the highest filled and the lowest empty state are means over any states that are degenerate with them. Those within 0.3 eV can differ, since a flatter band nearby can outweigh that state.", "The rest of the states lies in shells that aren't named, such as most elements' outer s, or in no orbital, as between the atoms. Most metals' empty p shells aren't projected on, so their neighbours' counts and shares take in part of that weight.", "The remaining notes are on the crystal's structure and ground state.", "r²SCAN+U can choose the wrong magnetic order, or give one to a crystal that really has none.", "Where Cu is beyond divalent, the gap and the moments can be false: r²SCAN with a U gave both to LaCuO₃, whose films are paramagnetic metals (Wang et al., arXiv:2504.07369, 2025).", "With a U, an order of the d orbitals can distort a crystal far more than it really does."], "caution": "The crystal's structure or ground state is in some doubt; see the notes after the results.", "values": {"filled_shells": {"Ag 4d": {"electrons_per_atom": 9.3, "centre_eV": -2.07, "lower_mark_eV": -4.6, "upper_mark_eV": -0.5}, "Cu 3d": {"electrons_per_atom": 9.1, "centre_eV": -2.98, "lower_mark_eV": -5.4, "upper_mark_eV": -0.9}, "F 2p": {"electrons_per_atom": 5.7, "centre_eV": -3.12, "lower_mark_eV": -5.0, "upper_mark_eV": -1.2}}, "shares_within_0.3_eV_of_the_valence_band_top_percent": {"F 2p": 41, "Ag 4d": 37, "Cu 3d": 20, "the rest": 2}, "shares_within_0.3_eV_of_the_conduction_band_bottom_percent": {"Ag 4d": 59, "F 2p": 34, "Cu 3d": 3, "the rest": 4}, "shares_of_the_highest_filled_state_percent": {"F 2p": 45, "Ag 4d": 44, "Cu 3d": 9, "the rest": 2}, "shares_of_the_lowest_empty_state_percent": {"Ag 4d": 64, "F 2p": 30, "Cu 3d": 1, "the rest": 5}}, "structure": {"cell": {"a": 5.374, "b": 8.861, "c": 9.452, "beta": 93.55}, "sites": [["Ag", "4a", 0, 0, 0], ["Cu", "4e", 0, 0.3457, 0.25], ["Mg", "4e", 0, 0.6839, 0.25], ["F", "8f", 0.1476, 0.4896, 0.8618], ["F", "8f", 0.161, 0.159, 0.8737], ["F", "8f", 0.1915, 0.1964, 0.352]], "relaxed_in": "r²SCAN+U (U = 3 eV on Cu)", "starting_structure": "a calculated one from the Alexandria database"}, "ground_state": {"method": "r²SCAN+U", "program": "our DFT code", "energy_above_hull_meV_per_atom": 38, "magnetic_order": "antiferromagnetic"}, "notes_on_the_results": {"notes": ["The remaining notes are on the crystal's structure and ground state.", "The crystal's relaxation began in space group P-31c with 18 atoms in the primitive cell, and didn't keep that symmetry.", "The electrons with a U may settle in several states, and this is the lowest that a search found in this cell.", "The crystal has moments on Ag, which has no U, and in our tests on such compounds the gap in r²SCAN+U was typically a third of HSE06's."]}, "run_times": {"this_property": ["Our DFT code, r²SCAN+U single point with density of states (36 atoms, 72 k-points, 396-point k-mesh for the density of states, spin-polarised): 3.0 min on 16 vCPUs (AMD EPYC)."]}}